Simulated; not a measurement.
{"formula": "HfSiO4", "space_group": "I4_1/amd", "property": "point defect", "of": {"defect": "Ti on Si's site"}, "method": {"name": "DD-RSH-CAM supercell at one k-point, with the atoms relaxed from where r²SCAN left them after a search in PBEsol, and corrected for its size", "program": "VASP 6.6.1, with our DFT code for the band gap and the permittivities, and pydefect 0.10.1 for the correction", "known_error": "Only four levels of V to Ni in semiconductors were checked, which were 0.5 eV from measured ones on average and up to 1.2; those tests had no relaxation in the hybrid. This method failed a later check on 3d metals on a host atom's site, though it would have passed without the cases in Ge. It missed 4 of 13 measured levels, and we allowed at most a fifth. With each missed one put at a band edge, it was off by 27% of the gap on average, and a guess of mid-gap by 28%. That leaves out 32 more, which it hadn't settled or hadn't been run for. Of the 8 in hosts other than Ge it missed 1, and was off by 19%, against that guess's 23%."}, "notes": ["Where Ti has a partly filled d or f shell, its levels are less sure, since its starting structures and spins come from semilocal functionals, and a hybrid too can misplace such a shell.", "Each charge's spin was chosen at a k-point that splits degenerate levels, and in PBEsol unless another came close there, so a higher one may be the true one. An electron that might trap itself beside it wasn't sought. This Ti has no valence electron left to give once the defect's charge is 0, so at +2 the further holes are on the host's atoms. Only the nearest neighbours are listed, so longer bonds may be left out.", "The remaining notes are on the crystal's structure and ground state.", "The gap in r²SCAN is typically 20 to 30% too narrow, by our tests."], "caution": "Some of these results are doubtful; see the notes after them.", "structure": {"origin_choice": 2, "cell": {"a": 6.582, "c": 5.971}, "sites": [["Hf", "4a", 0, 0.75, 0.125], ["Si", "4b", 0, 0.25, 0.375], ["O", "16h", 0, 0.0654, 0.1949]], "relaxed_in": "r²SCAN", "starting_structure": "a measured one from the Crystallography Open Database"}, "values": {"host_band_gap_eV": 8.92, "stable_charges": [2, 0, -1, -2], "further_charges_may_be_stable": true, "transition_levels": [{"charges": "+2/0", "above_valence_band_eV": 1.1, "below_conduction_band_eV": 7.82}, {"charges": "0/-1", "above_valence_band_eV": 6.11, "below_conduction_band_eV": 2.81}, {"charges": "-1/-2", "above_valence_band_eV": 7.93, "below_conduction_band_eV": 0.99}], "capture_of_a_carrier": {"charge_before": -1, "captures": "hole", "zero_phonon_line_eV": 6.11, "relaxation_energy_eV": 1.33, "mean_phonon_energy_meV": 93, "huang_rhys_factor": 14.2, "classical_barrier_to_nonradiative_capture_eV": 4.32, "emission_peak_if_radiative_eV": 4.79, "emission_width_at_300_K_eV": 0.85}}, "ground_state": {"method": "r²SCAN", "program": "our DFT code", "energy_above_hull_meV_per_atom": 0, "magnetic_order": "none"}, "notes_on_the_results": {"notes": ["Charges from +2 to −2 were calculated, in a supercell of 96 atoms whose images lie 11.1 Å apart. There, at one mean-value k-point, away from Γ, VASP relaxed 20 defect structures with PBEsol, and then, with r²SCAN, the best at each charge that the defect held. A relaxation stops, often at its first step in the second functional, once it is predicted to gain under 4 meV more in the first or 8 meV in the second, and that gain is counted. One that runs out of steps may have up to 50 meV left. The size correction (after Kumagai and Oba) uses a static permittivity of 11.6.", "VASP then relaxed the perfect cell and five of the defect's structures in DD-RSH-CAM, on the same lattice. The perfect cell's atoms moved by up to 0.01 Å, which gained 0.12 eV, and the defect's structures were given the same moves beforehand. The valence-band top is the perfect cell's highest level, moved by r²SCAN's step from its k-point to the true top. The gap of 8.92 eV is DD-RSH-CAM's by our DFT code on r²SCAN's structure, less the 0.03 eV by which relaxing narrowed it at the cell's k-point. These values leave out spin–orbit coupling, which hardly changes the ground state's gap. DD-RSH-CAM's share of exact exchange falls from 100% at short range to 27% at long range, which is the inverse of the crystal's electronic permittivity, and is half way between at 0.3 Å. Where a band edge is made of d levels whose shell isn't full, DD-RSH-CAM's gap can be far too wide: by 1 to 3 eV in the monoxides from MnO to NiO (Liu et al., 2020, J. Phys.: Condens. Matter 32, 015502). In our tests it is 0.7 eV too wide in TiO₂, whose shell is empty, and in LiCoO₂, whose cobalt has no moment, it is 6.5 eV where HSE06 gives 4.2.", "With r²SCAN, VASP also ran the states that are stable or nearly so in a larger supercell, of 252 atoms whose images lie 14.5 Å apart, but not every run there finished and came to rest. So they all keep the first cell's energies.", "As the Fermi level rises through the gap, the defect's charge goes from +2 to 0, then −1, then −2. (+2/0) lies 1.10 eV above the valence-band top and 7.82 eV below the conduction-band bottom. It takes more than one electron at once, but there the charge +1 lies 0.07 eV higher, so near that a negative U isn't shown. (0/−1) lies 6.11 eV above the valence-band top and 2.81 eV below the conduction-band bottom. (−1/−2) lies 7.93 eV above the valence-band top and 0.99 eV below the conduction-band bottom.", "Counting from the valence-band top, the study from r²SCAN's energies, in HSE06's gap of 7.2 eV, has (+1/0) at 0.17 eV; (0/−1) at 5.71 eV; (−1/−2) at 6.82 eV. That puts (+1/0) 7.07 eV, (0/−1) 1.53 eV and (−1/−2) 0.42 eV below HSE06's conduction-band bottom. That study's energy at a charge of +1 isn't plain r²SCAN's, whose self-interaction tends to spread a carrier. The trapped hole's energy is taken from its orbital, as calculated in the same structure without that carrier. Not all of that study's levels are settled.", "At a charge of 0, it has 4 O at 1.77 Å, where Si had 4 O at 1.62 Å. At a charge of −1, with one unpaired electron and 96% of the atoms' spin on one Ti, it has 4 O at 1.86 Å, where Si had 4 O at 1.62 Å. At a charge of −2, with two unpaired electrons and 92% of the atoms' spin on one Ti, it has 4 O at 1.94 Å, where Si had 4 O at 1.62 Å. At a charge of +2, it has 4 O at 1.76 to 1.93 Å, where Si had 4 O at 1.62 Å, and lies 1.0 Å off the site, and one O atom has moved 1.4 Å off its site, and two O have formed a bond of 1.42 Å.", "The defect's own relaxation in DD-RSH-CAM gained 0.10 eV at +2, 0.23 eV at +1, 0.02 eV at 0, 0.04 eV at −1 and 0.15 eV at −2.", "At a charge of −1 the defect can capture a hole from the valence-band top, which frees 6.11 eV. The atoms then move, by 1.9 amu^½ Å in mass-weighted distance, and give 1.33 eV to phonons, so the emission peaks at 4.79 eV. Of that relaxation, 0.36 eV is the correction for the cell's size, mostly for the ions' polarisation beyond it. The motion and its forces are only those within the cell. By the forces that set off that motion, the phonons' mean energy is 93 meV, and so the Huang–Rhys factor is 14. That makes the band 0.83 eV wide at half its height in the cold, and 0.85 eV at 300 K. The two states' parabolas cross 4.3 eV up, which is the classical barrier to capture without light. Any error in DD-RSH-CAM's gap passes into these energies. Stiff modes rule the phonons' mean energy, so the Huang–Rhys factor is a lower bound. This isn't the light of a transition within Ti's own d or f shells, which wasn't calculated. This hybrid's light wasn't checked against measurement.", "In the study in r²SCAN, the last hole at a charge of +2 is bound hardly more deeply, if at all, than one that traps itself in the perfect crystal, which gains 0.36 eV with its self-interaction avoided. So it may belong or pass to the host, and that charge may not be stable. In the study in r²SCAN, the last electron at a charge of −2 is bound hardly more deeply, if at all, than one that traps itself in the perfect crystal, which gains 0.55 eV with its self-interaction avoided. So it may belong or pass to the host, and that charge may not be stable.", "The functionals r²SCAN, HSE06 and DD-RSH-CAM agree that this defect can turn negative (an acceptor level), but not on whether it can also turn positive (a donor level): in r²SCAN it is stable at a charge of 0, −1 and −2; in HSE06 and DD-RSH-CAM at +2, 0, −1 and −2. A level counts here however deep it is, and needn't dope the crystal. In r²SCAN a state at a disputed charge isn't counted, so that difference may not be real. Further charges may be stable in r²SCAN and DD-RSH-CAM. Of the levels that can be compared, (0/−1) differs most: r²SCAN, HSE06 and DD-RSH-CAM put it 79%, 75% and 68% of the way up their gaps, and differ by 11% of the gap. These results aren't independent: each hybrid starts from r²SCAN's structures and spins and tries no other charge, and r²SCAN takes HSE06's band edges."]}, "run_times": {"this_property": ["Our DFT code, r²SCAN DFPT permittivity and Born charges with their ground state (12 atoms, 4×4×4 k-mesh, further k-points of its own for the field's response): 7 s on 4 vCPUs (AMD EPYC 9R45).", "Our DFT code, RPA@r²SCAN dielectric matrix at one q-point with its ground state (12 atoms, 4 k-points, 1,161 empty bands, 150 eV screening cutoff): 13 s on 16 vCPUs (AMD EPYC).", "Our DFT code, DD-RSH-CAM single point (12 atoms, 45 k-points): 21 s on 16 vCPUs (AMD EPYC).", "Our DFT code, DD-RSH-CAM's screened stand-in single point with band energies (12 atoms, 45 k-points, bands at 6 k-points): 49 s on 16 vCPUs (AMD EPYC).", "Our DFT code, r²SCAN single point (12 atoms, 4×4×4 k-mesh): 4 s on 4 vCPUs (AMD EPYC 9R45).", "Our DFT code, HSE06 single point with band energies (12 atoms, 45 k-points, bands at 6 k-points): 41 s on 16 vCPUs (AMD EPYC).", "Our DFT code, r²SCAN single point with band energies (12 atoms, 192 k-points, bands at 4 k-points): 10 s on 4 vCPUs (AMD EPYC).", "Our DFT code, r²SCAN DFPT Γ-point phonons, permittivity and Born charges with their ground state (12 atoms, 4×4×4 k-mesh, further k-points of its own for the field's response): 31 s on 4 vCPUs (AMD EPYC 9R45).", "pydefect, finite-size charge corrections, 30 runs: 2 to 4 s each on 4 vCPUs, summing to 72 s.", "Its runs, timed or not, include those on the perfect crystal, and the semilocal search for the defect's structures."]}}